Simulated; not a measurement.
{"material": "Ba on InGaAs₂(110)", "family": "semiconductors under one contact", "design": {"semiconductor": "InGaAs2", "face": "(110)", "contact": "Ba"}, "name": "Ba on InGaAs₂(110)", "semiconductor": "InGaAs2", "semiconductor_face": "(110)", "contact": "Ba", "contact_structure": "bcc", "contact_space_group": "Im-3m", "spin": "none, so any magnetic order is left out", "terminating_element": null, "segregated_element": null, "method": "Periodic cells of alternating semiconductor and contact, each with two interfaces and its own orientation of the contact, which takes the strain. The learned potential PET-MAD chose each cell's endings and arrangement. Our DFT code then relaxed all but the semiconductor's middle in r²SCAN (PAW, 480 eV). A barrier joins r²SCAN's Fermi level to the bulk's HSE06 band edges through the electrostatic potential in that middle, with spin–orbit coupling in the valence edge. It and the interface energy are means of the cell's two interfaces. The interface energy is against the bulk semiconductor and the strained contact, whose strain energy is the learned potential's, at the chemical potentials given, which are in the middle of any range that is left free, and against the pure element for any added atoms. That with no reservoir has each cell at the potentials that favour it least, of those that the two crystals allow with the difference between the two mixed elements held as given. A relaxation has settled once its forces are under 0.12 eV/Å and the next step promises under 0.03 eV, or once they are under 0.35 eV/Å and two steps have gained under 0.03 eV.", "check_against_measurements": {"summary": "The calculated electron barriers were compared with 84 published values, for cleanly laid metals and a few silicides on 16 semiconductors, and their difference between two semiconductors under one contact was 0.42 eV off (root mean square), or 0.38 eV without two partly finished cases. Diamond, SiC, GaN and ZnO were then set aside, as their barriers had been 0.6 to 1.2 eV off in separate checks of changing the contact, and on the other eleven it was 0.30 eV off, against 0.58 eV for predicting none, with barriers that were 0.16 eV too low on average, and nearly 0.4 eV on ZnS, ZnTe and CdTe. The difference between two contacts on one III–V crystal was worse than predicting none, and so was that between two nitrides or other such compounds on Si or Ge. On Ge, counting a later comparison, six of the seven contacts that were calculated under 0.35 eV measure 0.49 to 0.60. The ordered alloys, InAs, GaSb, AlSb, AlP, BP, BAs, BeTe, CdSe, the polar faces of CdS, compound contacts on any of these but Si and Ge, hole barriers, interface energies and the effect of changing the face are unchecked.", "properties": {"electron barrier": {"bar": "missed, with an error in a change of 0.42 eV, against a bar of 0.40 and 1.50 for predicting no change, once two partly finished cases are counted", "least_change_taken_as_resolved": "0.45 eV"}}, "failed": {"a barrier's change between two contacts on one III–V crystal": "an error in a change of 0.22 eV, against a bar of 0.40 and 0.17 for predicting no change", "a barrier's change between two nitrides or other such compounds on Si or Ge": "an error in a change of 0.36 eV, against a bar of 0.40 and 0.26 for predicting no change"}}, "notes": ["arsenic's chemical potential is against its layers as r²SCAN relaxed them, which lie much further apart than in grey arsenic", "every interface is clean and at 0 K; the search lets the outer 3 to 4 Å of each crystal mix, which for a reactive metal can take up most or all of the contact, as that may be only 11 Å thick", "the search is short and can miss the lowest arrangement, and the barriers have no image lowering or band bending", "the k-mesh is shifted to leave out the zone's centre, so states at a band's very edge aren't sampled; a negative barrier means that the Fermi level lies in the band, and its size is rough", "VASP supplied the band edges' small steps from the k-mesh to the true extrema, and the spin–orbit shift", "the two mixed elements' chemical potentials differ as the energies of formation of InAs and GaAs do, or as nearly as the contact allows", "InGaAs₂ is an ordered crystal, which stands for the alloy with equal parts"], "caution": "Some of these results are doubtful; see the notes after them.", "electron_barrier_eV": -0.26, "hole_barrier_eV": 0.78, "hse06_band_gap_eV": 0.52, "interface_energy_J_per_m2": -2.57, "interface_energy_with_no_reservoir_J_per_m2": -2.41, "values_are": "means over the cells", "cells_without_a_result": 0, "barrier_standard_error_eV": 0.14, "barrier_standard_error_is": "from the 0.14 eV by which such a contact's cells usually scatter", "chemical_potentials_against_the_elements_eV": {"In": -0.36, "Ga": -0.49, "As": -0.36, "Ba": 0.0}, "cells": [{"contact_face": "(110)", "contact_strains_percent": [1.2, 0.4], "area_angstrom2": 73.8, "formula": "As41Ba22Ga19In18", "electron_barrier_eV": -0.26, "hole_barrier_eV": 0.78, "interface_energy_J_per_m2": -2.57, "depth_of_the_deepest_atom_whose_bonding_differs_from_the_bulks_angstrom": 4.0, "k_mesh": [4, 4, 1], "largest_force_eV_per_angstrom": 0.057, "relaxation_settled": true, "thickest_mixed_layer_angstrom": 6.9, "contact_atoms": 22, "contact_atoms_over_3.6_angstrom_from_the_semiconductors": 2, "structure_from_the_learned_potential": {"lattice_angstrom": [[4.154, 5.92, 0.0], [-8.308, 5.92, 0.0], [-0.636, -2.406, 42.837]], "species": ["As", "As", "As", "Ga", "Ga", "As", "Ba", "Ba", "Ba", "As", "As", "Ba", "In", "As", "Ba", "In", "In", "Ga", "Ga", "As", "Ga", "As", "As", "As", "In", "As", "In", "As", "In", "Ga", "As", "Ga", "As", "Ga", "As", "As", "In", "As", "In", "As", "In", "Ga", "As", "Ga", "As", "Ga", "As", "As", "In", "As", "In", "As", "In", "Ga", "As", "Ga", "As", "Ga", "As", "As", "As", "As", "In", "In", "In", "Ga", "Ga", "As", "Ga", "As", "As", "In", "In", "As", "In", "Ba", "Ga", "As", "As", "Ba", "Ba", "Ba", "Ba", "Ga", "As", "As", "As", "As", "Ba", "Ba", "Ba", "Ba", "Ba", "Ba", "Ba", "Ba", "Ba", "Ba", "Ba", "Ba"], "cartesian_positions_angstrom": [[-2.708, 5.474, -16.866], [-2.477, 10.262, -15.882], [1.181, 6.112, -14.993], [-4.204, 4.737, -14.676], [1.256, 0.509, -14.096], [-4.636, 6.877, -13.343], [-1.552, 7.598, -13.898], [-1.568, 2.811, -13.663], [2.802, 4.228, -12.82], [0.27, 2.974, -11.11], [0.256, 8.126, -11.192], [-6.151, 6.273, -10.506], [2.54, 7.227, -10.106], [-4.646, 10.721, -9.537], [-1.736, 5.39, -10.088], [-0.269, 9.016, -8.698], [1.286, 3.791, -8.79], [-4.225, 11.888, -7.265], [-4.214, 5.749, -7.384], [1.997, 7.472, -7.42], [0.148, 5.791, -7.25], [-6.294, 7.37, -7.416], [-1.963, 7.243, -7.445], [-4.154, 4.557, -5.193], [-2.077, 8.88, -5.193], [-4.154, 10.478, -5.193], [-6.231, 8.88, -5.193], [0.0, 4.557, -5.193], [-2.077, 2.96, -5.193], [-4.154, 5.92, -3.116], [-2.077, 7.283, -3.116], [-8.308, 5.92, -3.116], [-6.231, 7.283, -3.116], [0.0, 5.92, -3.116], [2.077, 7.283, -3.116], [-4.154, 4.557, -1.038], [-2.077, 8.88, -1.038], [-4.154, 10.478, -1.038], [-6.231, 8.88, -1.038], [0.0, 4.557, -1.038], [-2.077, 2.96, -1.038], [-4.154, 5.92, 1.038], [-2.077, 7.283, 1.038], [-8.308, 5.92, 1.038], [-6.231, 7.283, 1.038], [0.0, 5.92, 1.038], [2.077, 7.283, 1.038], [-4.154, 4.557, 3.116], [-2.077, 8.88, 3.116], [-4.154, 10.478, 3.116], [-6.231, 8.88, 3.116], [0.0, 4.557, 3.116], [-2.077, 2.96, 3.116], [-4.154, 5.92, 5.193], [-2.077, 7.283, 5.193], [-8.308, 5.92, 5.193], [-6.231, 7.283, 5.193], [0.0, 5.92, 5.193], [2.077, 7.283, 5.193], [-4.132, 4.501, 7.187], [-0.046, 4.438, 7.119], [-4.118, 10.55, 7.338], [-6.165, 8.924, 7.279], [-2.12, 2.784, 7.392], [-2.105, 8.852, 7.326], [-4.238, 6.014, 9.096], [-0.547, 5.568, 9.137], [-6.216, 7.451, 9.439], [-4.049, 11.838, 9.512], [2.119, 7.223, 9.681], [-2.155, 7.358, 9.558], [-5.211, 4.396, 10.939], [-1.2, 3.606, 10.99], [-3.632, 10.432, 11.599], [-5.376, 8.278, 11.877], [-0.111, 6.79, 12.061], [-3.339, 6.744, 13.144], [-3.314, 4.036, 12.84], [0.708, 3.68, 12.926], [3.353, 6.726, 13.446], [-1.838, 9.608, 14.733], [-1.534, 4.826, 15.435], [-6.04, 8.795, 15.516], [1.422, 6.423, 16.235], [-7.843, 6.005, 16.423], [0.896, 4.738, 18.192], [-3.353, 7.358, 16.648], [-3.414, 2.844, 17.143], [-0.803, 2.044, 18.731], [-1.117, 7.027, 18.993], [-4.996, 5.365, 18.354], [-4.444, 9.703, 18.693], [-3.161, 3.576, 22.716], [-3.122, 8.087, 22.997], [-6.927, 6.4, 22.232], [1.267, 4.854, 21.672], [-5.386, 5.362, 26.328], [-5.294, 9.735, 25.864], [-0.51, 1.986, 25.48], [-0.699, 6.132, 25.673]]}, "structure_relaxed_in_r2scan": {"lattice_angstrom": [[4.154, 5.92, 0.0], [-8.308, 5.92, 0.0], [-0.611, -2.448, 42.901]], "species": ["As", "As", "As", "Ga", "Ga", "As", "Ba", "Ba", "Ba", "As", "As", "Ba", "In", "As", "Ba", "In", "In", "Ga", "Ga", "As", "Ga", "As", "As", "As", "In", "As", "In", "As", "In", "Ga", "As", "Ga", "As", "Ga", "As", "As", "In", "As", "In", "As", "In", "Ga", "As", "Ga", "As", "Ga", "As", "As", "In", "As", "In", "As", "In", "Ga", "As", "Ga", "As", "Ga", "As", "As", "As", "As", "In", "In", "In", "Ga", "Ga", "As", "Ga", "As", "As", "In", "In", "As", "In", "Ba", "Ga", "As", "As", "Ba", "Ba", "Ba", "Ba", "Ga", "As", "As", "As", "As", "Ba", "Ba", "Ba", "Ba", "Ba", "Ba", "Ba", "Ba", "Ba", "Ba", "Ba", "Ba"], "cartesian_positions_angstrom": [[-2.763, 5.567, -17.034], [-2.389, 10.284, -15.946], [1.126, 6.055, -15.03], [-4.083, 4.757, -14.753], [1.314, 0.365, -14.018], [-4.543, 6.792, -13.284], [-1.507, 7.67, -13.9], [-1.546, 2.697, -13.647], [2.72, 4.182, -12.808], [0.218, 2.986, -11.041], [0.243, 8.003, -11.178], [-6.218, 6.272, -10.512], [2.523, 7.204, -10.075], [-4.672, 10.7, -9.471], [-1.842, 5.408, -10.123], [-0.296, 9.027, -8.705], [1.227, 3.825, -8.75], [-4.235, 11.908, -7.255], [-4.227, 5.808, -7.411], [2.026, 7.46, -7.384], [0.128, 5.849, -7.236], [-6.337, 7.405, -7.411], [-1.951, 7.263, -7.415], [-4.154, 4.557, -5.193], [-2.077, 8.88, -5.193], [-4.154, 10.478, -5.193], [-6.231, 8.88, -5.193], [0.0, 4.557, -5.193], [-2.077, 2.96, -5.193], [-4.154, 5.92, -3.116], [-2.077, 7.283, -3.116], [-8.308, 5.92, -3.116], [-6.231, 7.283, -3.116], [0.0, 5.92, -3.116], [2.077, 7.283, -3.116], [-4.154, 4.557, -1.038], [-2.077, 8.88, -1.038], [-4.154, 10.478, -1.038], [-6.231, 8.88, -1.038], [0.0, 4.557, -1.038], [-2.077, 2.96, -1.038], [-4.154, 5.92, 1.038], [-2.077, 7.283, 1.038], [-8.308, 5.92, 1.038], [-6.231, 7.283, 1.038], [0.0, 5.92, 1.038], [2.077, 7.283, 1.038], [-4.154, 4.557, 3.116], [-2.077, 8.88, 3.116], [-4.154, 10.478, 3.116], [-6.231, 8.88, 3.116], [0.0, 4.557, 3.116], [-2.077, 2.96, 3.116], [-4.154, 5.92, 5.193], [-2.077, 7.283, 5.193], [-8.308, 5.92, 5.193], [-6.231, 7.283, 5.193], [0.0, 5.92, 5.193], [2.077, 7.283, 5.193], [-4.122, 4.477, 7.162], [-0.043, 4.417, 7.088], [-4.117, 10.567, 7.332], [-6.156, 8.923, 7.29], [-2.109, 2.753, 7.417], [-2.106, 8.866, 7.306], [-4.205, 5.972, 9.094], [-0.696, 5.51, 9.09], [-6.164, 7.441, 9.433], [-4.005, 11.849, 9.527], [2.156, 7.232, 9.722], [-2.173, 7.389, 9.497], [-5.127, 4.494, 11.031], [-1.17, 3.591, 10.968], [-3.574, 10.425, 11.586], [-5.328, 8.279, 11.894], [-0.27, 6.795, 12.05], [-3.366, 6.827, 13.466], [-3.238, 4.02, 12.872], [0.725, 3.649, 12.885], [3.269, 6.695, 13.373], [-1.819, 9.656, 14.75], [-1.442, 4.79, 15.468], [-6.146, 8.86, 15.564], [1.538, 6.342, 16.268], [-8.048, 6.01, 16.393], [0.865, 4.698, 18.307], [-3.455, 7.275, 16.389], [-3.396, 2.781, 17.109], [-0.85, 2.003, 18.818], [-1.198, 7.031, 18.937], [-5.045, 5.304, 18.256], [-4.449, 9.601, 18.669], [-3.2, 3.711, 22.697], [-3.062, 8.277, 23.162], [-6.806, 6.478, 22.115], [1.353, 4.897, 21.684], [-5.418, 5.376, 26.464], [-5.272, 9.698, 26.002], [-0.532, 1.937, 25.437], [-0.669, 6.061, 25.695]]}}], "notes_on_the_results": {"notes": ["in cell 1 the two interfaces together are rich in the semiconductor's anions, as the search could choose among a face's endings and add atoms; a real contact with fewer to draw on could have another barrier", "at electron barriers under 0.17 eV the Fermi level is inside r²SCAN's own conduction band, whose electrons may hold the barrier up", "in its cell the two crystals have mixed, so the interface isn't abrupt: the barrier there is that of the mixed layer found, and not of the contact's own crystal and face, and the interface energy includes the heat of that reaction, as far as this thin cell and short search let it go", "the search could add or remove atoms at the chemical potentials given, as if from a reservoir, and the interface energy includes what that gained; had the two crystals been their only source, with pure elements left over or the alloy's proportions shifted, the same cells would give −2.41 J/m², or less if those elements reacted in turn", "the calculated gap is 0.2 to 0.4 eV narrower than the measured one"]}, "run_times": ["structure search with the learned potential PET-MAD (100 atoms): 394 s on 16 vCPUs (AMD EPYC).", "r²SCAN relaxation in our DFT code (100 atoms): 209 s on 16 vCPUs (AMD EPYC).", "r²SCAN single point in our DFT code (100 atoms): 814 s on 16 vCPUs (AMD EPYC)."]}